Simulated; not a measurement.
{"formula": "GaP", "space_group": "F-43m", "property": "sound speeds, the Debye temperature, and rough estimates of the thermal conductivity", "method": {"name": "Christoffel's equation for sound, starting from the crystal as relaxed in r²SCAN+D4", "program": "dft", "run_in": "r²SCAN+D4", "by_quantity": ["Debye temperature, longitudinal speed of sound, transverse speed of sound: r²SCAN+D4, from the elastic constants"], "in_general": "The elastic constants, from strained cells in the ground state's own method, give the speeds and the Debye temperature. Cahill's model gives the conductivity of a glass, and Slack's formula a rough one for the crystal, with no scattering calculated and the anharmonicity guessed from Poisson's ratio. In our test on 51 measured crystals, with r²SCAN's elastic constants, Slack's was typically off by a factor of 2.6, either way. The ground state's own program gives the stresses. Our own scripts fit the elastic constants to them, and apply the published formulas."}, "values": {"longitudinal_sound_speed_of_a_polycrystal_in_km/s": 6.35, "shear_sound_speed_of_a_polycrystal_in_km/s": 3.74, "Debye_mean_of_the_sound_speeds_in_km/s": 4.12, "highest_sound_speed_in_any_direction_in_km/s": 6.73, "lowest_sound_speed_in_any_direction_in_km/s": 3.13, "acoustic_impedance_of_a_polycrystal_in_MRayl": 26.5, "Debye_temperature_from_the_elastic_constants_in_K": 452, "least_lattice_thermal_conductivity_at_300_K_by_Cahill's_model_in_W/(m_K)": 0.91, "lattice_thermal_conductivity_at_300_K_by_Slack's_formula_in_W/(m_K)": 42.2}, "structure": {"cell": {"a": 5.431}, "sites": [["Ga", "4a", 0, 0, 0], ["P", "4c", 0.25, 0.25, 0.25]], "relaxed_in": "r²SCAN+D4", "starting_structure": "a measured one from the Crystallography Open Database"}, "notes_on_the_results": {"notes": ["Sound, from the elastic constants by the DFT code's r²SCAN+D4: in a polycrystal 6.35 km/s lengthwise and 3.74 in shear, from a bulk modulus of 90.3 GPa, a shear modulus of 58.5 GPa and a density of 4.18 g/cm³. Its acoustic impedance is 26.5 MRayl.", "The three waves' speeds in km/s are 5.89, 4.22 and 4.22 along a. Over all directions they range from 3.13 to 6.73.", "Debye temperature: 452 K, from a mean speed of 4.12 km/s, which is over the single crystal's directions and weights the slowest waves most.", "Cahill's model gives 0.91 W/(m K) at 300 K for the conductivity that its lattice would have as a glass, which is roughly the least that it could have.", "Slack's formula gives 42 W/(m K) at 300 K, for 2 atoms in the primitive cell and a Grüneisen parameter of 1.42, which is only guessed from Poisson's ratio, 0.23. No scattering of phonons was calculated.", "A scan of these strained cells with the program dftd4 found no sharp step in D4."]}, "run_times": {"this_calculation": ["r²SCAN+D4 relaxation in a fixed cell for the elastic constants, 3 runs (2 atoms, 432 k-points): from 2 s (1 step) to 7 s (3 steps) on 4 vCPUs, summing to 16 s.", "dftd4, D4 dispersion coefficients under strain (2 atoms): 1 s on 4 vCPUs (AMD EPYC).", "Together these used 68 vCPU-seconds."]}}